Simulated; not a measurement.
{"material": "5 layers of MoSe₂, stacked as AbA BcB AbA BcB AbA", "series": ["5 layers of MoSe₂: the stacking changes", "MoSe₂ in alternating (ABA) stacking: the number of layers changes"], "method": "Plane-wave PAW DFT in VASP, with static nuclei and a dipole correction, for a free-standing stack. It's relaxed in r²SCAN+rVV10 at 380 eV and 12×12 k-points, and again in each of rev-vdW-DF2, optB86b-vdW and LDA, on that method's own lattice. The lattice is the lone layer's. HSE06-D3(BJ) gives single points on the r²SCAN+rVV10 structures, at 350 eV and 6×6 k-points. Levels are generalised Kohn–Sham ones, on the mesh and the lines of symmetry, or for HSE06 on its mesh and at the main method's edges and valleys. Spin–orbit coupling is left out unless it's named, and starts with spin were tried in r²SCAN+rVV10. Each layer's type of structure is assumed, and it may never have been made in that form. The stacking is chosen, and keeps its threefold symmetry. It needn't be the lowest. The FFT grids are set by hand, so that compared runs share them, and VASP warns wherever one is under its accurate size.", "definitions": "A stacking's letters are its planes' sites from the bottom, with capitals for the anions and a space between layers. Two layers are parallel if the sites run the same way from the first plane of each to its second. The binding energy is against the layers alone on the same lattice, per area of one interface, and a spacing is between the facing planes of atoms. The potential's step is the electrostatic potential in the vacuum above less that below, and so is positive where the dipole points up. An electron's vacuum level is that much higher below than above. The polarisation is the dipole per area, which is ε₀ times the step. The moved electrons are those that cross the middle of a gap as the layers are put together.", "known_errors": ["Against measurements, r²SCAN+rVV10's mean absolute error, as a share of their mean, is 16% for the steps of BN's and four dichalcogenides' parallel stacks of 2 to 6 layers (chiefly Wang et al., arXiv:2108.07659, and Cao et al., arXiv:2407.20303; 14 values, mostly too low; 18% in changes between like cases, with 13 of 16 the right way; mark met); 0.3% for hexagonal layers' lattice constants, against their bulk crystals' (11 values, mostly too high; 2.2% in changes between like cases, with 53 of 53 the right way; mark met); 1.6% for the distances between layers' middles, against their bulk crystals' (13 values, mostly too high; 3.4% in changes between like cases, with 67 of 67 the right way; mark met). The marks are our own, and were set beforehand.", "r²SCAN+rVV10's steps are 10% off measured ones in bilayers and 20% in thicker stacks, for BN and dichalcogenides. It puts MoS₂'s above those of WS₂, MoSe₂ and WSe₂, where the one study of all four puts it lowest.", "The LDA has no long-range dispersion. Its binding energies in an early sample of bilayers differ from r²SCAN+rVV10's by 34% (144 cases, mostly below, and 50% at worst).", "Band edges and gaps weren't checked against measurements. These methods' gaps, HSE06's included, are usually under a free layer's quasiparticle gap."], "layers": [{"layer": "MoSe₂", "structure": "trigonal prismatic (H)", "r²SCAN+rVV10": {"own_lattice_constant_A": 3.302, "strain_percent": 0.0, "size_of_its_own_step_V": 0.0}}], "each_layer_against_the_one_below": ["parallel", "parallel", "parallel", "parallel"], "lattice_constant_A": {"r²SCAN+rVV10": 3.302, "rev-vdW-DF2": 3.294, "optB86b-vdW": 3.291, "LDA": 3.244}, "binding_energy_meV_per_A2": {"r²SCAN+rVV10": 21.73, "LDA": 12.86}, "spacings_from_the_bottom_A": {"r²SCAN+rVV10": [3.252, 3.246, 3.246, 3.252], "rev-vdW-DF2": [3.153, 3.154, 3.154, 3.153], "optB86b-vdW": [3.167, 3.169, 3.169, 3.167], "LDA": [3.039, 3.049, 3.049, 3.039]}, "potential's_step_mV": {"r²SCAN+rVV10": 0.0, "rev-vdW-DF2": 0.0, "optB86b-vdW": 0.0, "LDA": 0.0, "HSE06-D3(BJ)": 0.0}, "methods_agree_on_its_sign": "too small to tell", "polarisation_pC_per_m": {"r²SCAN+rVV10": 0.0, "rev-vdW-DF2": 0.0, "optB86b-vdW": 0.0, "LDA": 0.0, "HSE06-D3(BJ)": 0.0}, "rise_of_the_mean_potential_at_the_atoms_from_each_layer_to_the_next_mV": {"r²SCAN+rVV10": [-38.3, 46.2, -46.2, 38.3], "rev-vdW-DF2": [-40.8, 50.1, -50.1, 40.8], "rev-vdW-DF2 with spin–orbit coupling": [-40.9, 50.0, -50.0, 40.9], "optB86b-vdW": [-39.4, 47.6, -47.6, 39.4], "LDA": [-49.9, 61.4, -61.4, 49.9], "HSE06": [-36.9, 45.0, -45.0, 36.9]}, "electrons_moved_up_across_each_gap_1e12_per_cm2": {"r²SCAN+rVV10": [1.42, -1.54, 1.54, -1.42]}, "gap_eV": {"r²SCAN+rVV10": 1.097, "rev-vdW-DF2": 0.91, "rev-vdW-DF2 with spin–orbit coupling": 0.888, "optB86b-vdW": 0.937, "LDA": 0.822, "HSE06": 1.513}, "valence_and_conduction_edges_against_the_vacuum_above_eV": {"r²SCAN+rVV10": [-5.2, -4.103], "rev-vdW-DF2": [-5.191, -4.282], "rev-vdW-DF2 with spin–orbit coupling": [-5.175, -4.287], "optB86b-vdW": [-5.16, -4.223], "LDA": [-5.138, -4.315], "HSE06": [-5.399, -3.886]}, "their_places": {"r²SCAN+rVV10": ["Γ, with 6%, 27%, 35%, 27% and 6% on the layers from the bottom", "0.56 of the way from Γ to K, with 9%, 22%, 38%, 22% and 9% on the layers from the bottom"], "rev-vdW-DF2 with spin–orbit coupling": ["Γ, with 6%, 27%, 35%, 27% and 6% on the layers from the bottom", "0.56 of the way from Γ to K, with 10%, 22%, 37%, 22% and 10% on the layers from the bottom"], "HSE06": ["Γ, with 6%, 27%, 36%, 27% and 6% on the layers from the bottom", "0.56 of the way from Γ to K, with 9%, 22%, 37%, 22% and 9% on the layers from the bottom"]}, "r²SCAN+rVV10_structure": {"cell_A": [[2.8598, -1.6511, 0.0], [2.8598, 1.6511, 0.0], [0.0, 0.0, 44.0]], "fractional_positions": {"Se": "0.0000 0.0000 0.1636; 0.0000 0.0000 0.2391; 0.3333 0.3333 0.3130; 0.3333 0.3333 0.3885; 0.0000 0.0000 0.4622; 0.0000 0.0000 0.5378; 0.3333 0.3333 0.6115; 0.3333 0.3333 0.6870; 0.0000 0.0000 0.7609; 0.0000 0.0000 0.8364", "Mo": "0.3333 0.3333 0.2013; 0.6667 0.6667 0.3507; 0.3333 0.3333 0.5000; 0.6667 0.6667 0.6493; 0.3333 0.3333 0.7987"}}, "run_times": ["r²SCAN+rVV10 relaxation in VASP, 3 runs (3 atoms): 43 to 157 s each on 8 vCPUs (AMD EPYC).", "r²SCAN+rVV10 relaxation in VASP (15 atoms): 1,064 s on 16 vCPUs (AMD EPYC).", "r²SCAN+rVV10 single point and bands in VASP (15 atoms): 296 s on 32 vCPUs (AMD EPYC).", "rev-vdW-DF2 relaxation in VASP, 2 runs (3 atoms): 66 to 89 s each on 8 vCPUs (AMD EPYC).", "rev-vdW-DF2 relaxation in VASP (15 atoms): 466 s on 16 vCPUs (AMD EPYC).", "rev-vdW-DF2 single point and bands in VASP (15 atoms): 303 s on 16 vCPUs (AMD EPYC).", "rev-vdW-DF2 single point and bands with spin–orbit coupling in VASP (15 atoms): 1,066 s on 32 vCPUs (AMD EPYC).", "optB86b-vdW relaxation in VASP, 2 runs (3 atoms): 65 to 77 s each on 8 vCPUs (AMD EPYC).", "optB86b-vdW relaxation in VASP (15 atoms): 485 s on 16 vCPUs (AMD EPYC).", "optB86b-vdW single point and bands in VASP (15 atoms): 243 s on 16 vCPUs (AMD EPYC).", "LDA relaxation in VASP, 2 runs (3 atoms): 22 to 33 s each on 8 vCPUs (AMD EPYC, Intel Xeon).", "LDA relaxation in VASP (15 atoms): 497 s on 16 vCPUs (AMD EPYC).", "LDA single point and bands in VASP (15 atoms): 198 s on 16 vCPUs (AMD EPYC).", "r²SCAN+rVV10 single points with spin in VASP (15 atoms): 1,071 s on 16 vCPUs (AMD EPYC).", "r²SCAN+rVV10 single points of the layers, together and alone, in VASP (15 atoms): 633 s on 16 vCPUs (AMD EPYC).", "HSE06-D3(BJ) single point in VASP (15 atoms): 983 s on 32 vCPUs (AMD EPYC)."]}